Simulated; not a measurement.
{"formula": "Co10Ge3O16", "space_group": "R-3m", "property": "surface energy and band edges", "of": {"face": "(1 0 -1 4)", "terminations": ["Ge, with O at 0.86 Å beneath it as cut", "Co4GeO8, with Ge at 1.03 Å beneath it as cut"]}, "method": {"name": "r²SCAN+U (U = 2.3 eV on Co) on a slab", "program": "dft"}, "notes": ["The cut breaks 14.1 Co–O (2.08 to 2.14 Å) and 4.2 Ge–O (1.78 to 1.89 Å) bonds per nm², for the two new faces together.", "The slab's two sides differ, so its energy and stress are their means, and any pair of numbers is in the order of the terminations.", "In the slab, the orbitals that have a U started from the crystal's own filling. The free atoms were slightly shaken. The outer ions' other fillings weren't searched, and one may lie lower.", "The slab is bare and stoichiometric. A learned potential (PET-OMat) chose its cut and starting positions, from which r²SCAN+U relaxed it, with its middle held.", "The remaining notes are on the crystal's structure and ground state.", "In our tests on oxides, the gap in r²SCAN with a U missed measured ones by 0.5 eV on average, and was about as often too wide as too narrow.", "r²SCAN+U can choose the wrong magnetic order, or give one to a crystal that really has none."], "caution": "Some of these results are doubtful; see the notes after them.", "structure": {"cell": {"a": 5.961, "c": 28.994}, "sites": [["Co", "3a", 0, 0, 0], ["Co", "9d", 0.5, 0, 0.5], ["Co", "18h", 0.1633, 0.8367, 0.5853], ["Ge", "3b", 0, 0, 0.5], ["Ge", "6c", 0, 0, 0.311], ["O", "6c", 0, 0, 0.1236], ["O", "6c", 0, 0, 0.3727], ["O", "18h", 0.1496, 0.8504, 0.4622], ["O", "18h", 0.1639, 0.8361, 0.7079]], "relaxed_in": "r²SCAN+U (U = 2.3 eV on Co)", "starting_structure": "a measured one from the Crystallography Open Database", "slab": {"atoms": 87, "thickness_A": 12.6, "surface_cell": {"a": 5.96, "b": 11.86, "gamma": 89.9}}}, "values": {"mean_surface_energy_J_per_m2": null, "ionisation_energy_eV": null, "electron_affinity_eV": null}, "ground_state": {"method": "r²SCAN+U", "program": "dft", "energy_above_hull_meV_per_atom": 0, "magnetic_order": "ferrimagnetic"}, "notes_on_the_results": {"notes": ["The slab, or the cell that it's set against, may not have kept the crystal's state of spins and orbitals. So its figures are unreliable, and none is given as a value."], "on_the_method": {"known_error": "None applies, since it gives no value."}}, "run_times": {"this_property": ["The learned potential PET-OMat, first guess at the structure, which DFT may not use (29 atoms): 16 s on 4 vCPUs (AMD EPYC).", "The learned potential PET-OMat, screening and relaxations of candidate slabs, 6 runs: from 9 s (at most 96 atoms) to 5.8 min (at most 188 atoms, 7 faces) on 16 vCPUs (AMD EPYC), summing to 13 min.", "r²SCAN+U single point, 16 runs (spin-polarised): from 13 s (29 atoms, 48 k-points) to 17 min (116 atoms, 8 k-points, cell with vacuum) on 16 vCPUs, summing to 1.9 h.", "r²SCAN+U single point, 4 runs (spin-polarised, cell with vacuum): from 37 min (87 atoms, 100 k-points) to 82 min (116 atoms, 60 k-points) on 32 vCPUs, summing to 3.6 h.", "r²SCAN+U relaxation in a fixed cell, 5 runs (spin-polarised): from 3.4 min (29 atoms, 48 k-points, 5 steps) to 21 min (87 atoms, 6 k-points, cell with vacuum, 16 steps) on 16 vCPUs, summing to 49 min.", "r²SCAN+U single point, with its SCF unconverged, 4 runs (174 atoms, 8 k-points, spin-polarised, cell with vacuum): 2.2 to 4.3 h each on 32 vCPUs (Intel Xeon), summing to 13 h.", "r²SCAN+U single point, out of memory, 2 runs (174 atoms, 8 k-points, spin-polarised, cell with vacuum): 16 to 38 s each on 32 vCPUs.", "r²SCAN+U single point with band energies (29 atoms, 24 k-points, bands at 1 k-point, spin-polarised): 19 s on 4 vCPUs (AMD EPYC).", "HSE06 single point with band energies (29 atoms, 24 k-points, bands at 1 k-point, spin-polarised): 4.2 min on 16 vCPUs (Intel Xeon).", "Together these used 571 vCPU-hours.", "These runs were for 7 cuts of its faces together."]}}